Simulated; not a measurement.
{"formula": "Ca2VN3", "space_group": "Cmce", "property": "refractive index and optical absorption", "method": {"name": "r²SCAN by independent particles, moved to HSE06's gap, without excitons, local fields, phonons or spin–orbit coupling", "program": "dft", "known_error": "In our tests on 54 crystals with direct gaps over 1.2 eV, it missed the refractive index measured below the gap by 3% on average, while Abbe numbers were about a quarter too high, and absorption near the edge was often only half the measured."}, "notes": ["The onsets share the error of HSE06's gap. In our tests on 150 semiconductors to which it gave 1 to 4 eV, HSE06 missed the measured gap by 0.3 eV on average, and was up to about 1 eV too narrow in ionic ones.", "The remaining notes are on the crystal's structure and ground state.", "The gap in r²SCAN is typically 20 to 30% too narrow, by our tests."], "caution": "The crystal's structure or ground state is in some doubt; see the notes after the results.", "values": {"refractive_index_at_long_wavelengths": 2.54, "electronic_permittivity": 6.43, "refractive_index_at_589_nm": 2.78, "refractive_index_at_589_nm_by_polarisation": {"along a": 2.85, "along b": 2.72, "along c": 2.77}, "birefringence_at_long_wavelengths": 0.063, "birefringence_at_589_nm": 0.133, "abbe_number": null, "onset_of_direct_absorption_at_1_per_μm_eV": 2.41, "onset_above_band_gap_eV": 0.01, "onset_of_direct_absorption_at_10_per_μm_eV": 3.22, "direct_absorption_at_589_nm_per_μm": 0, "efficiency_of_an_ideal_solar_cell_0.5_μm_thick_by_direct_absorption_percent": 14.0}, "structure": {"cell": {"a": 5.542, "b": 10.52, "c": 11.567}, "sites": [["Ca", "8f", 0, 0.045, 0.1469], ["Ca", "8f", 0, 0.1364, 0.5775], ["V", "8f", 0, 0.2496, 0.8392], ["N", "8e", 0.25, 0.3038, 0.25], ["N", "8f", 0, 0.084, 0.3648], ["N", "8f", 0, 0.1581, 0.966]], "relaxed_in": "r²SCAN", "starting_structure": "a guess, made by putting other elements into another crystal's structure, and relaxing or resizing it with learned potentials"}, "ground_state": {"method": "r²SCAN", "program": "dft", "energy_above_hull_meV_per_atom": 9, "magnetic_order": "none"}, "notes_on_the_results": {"notes": ["Every transition is moved up by 0.67 eV, which makes the least direct gap 2.40 eV, as in HSE06. That is also its band gap.", "The transition across r²SCAN's least direct gap, at Γ, is allowed: its Kane energy 2|p|²/m is 1.25 eV, as a mean over polarisations (3.8 along a, 0.00 along b and 0.00 along c).", "Some polarisation reaches 1 per μm at 2.40 eV, and at 3.06 eV all of them do, a spread of 0.65 eV. By axis, it is first reached at 2.40 eV along a, 3.06 eV along b and 3.04 eV along c.", "Up to 9 eV, the mean ε₂, smoothed, has peaks of 8.5 at 4.3 eV and 6.8 at 7.2 eV.", "The mean index rises by 0.2882 from 656 to 486 nm, for an Abbe number of 6.2, which doesn't count, since the crystal absorbs at or near those wavelengths.", "Sunlight (AM1.5G) offers 7.4 mA/cm² above the band gap of 2.40 eV, of which a film 500 nm thick on a mirror, with no reflection at its front, absorbs 7.2. With only the radiative loss of a perfect absorber with that gap, a film's efficiency would be 14.0%.", "The remaining notes are on the crystal's structure and ground state.", "The crystal lies 9 meV per atom above another structure of this formula, a measured one (COD 8100807) in space group C2/c."]}, "run_times": {"this_property": ["HSE06 single point (24 atoms, 32 k-points): 28 s on 16 vCPUs (AMD EPYC).", "r²SCAN single point with independent-particle optics, 2 runs (24 atoms, 75 k-points): 31 s (1 k-point for the optics, 95 empty bands) and 16 min (133 empty bands) on 4 vCPUs (AMD EPYC).", "Together these used 73 vCPU-minutes."]}}